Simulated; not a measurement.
{"formula": "LuNb6Cl18", "space_group": "R-3", "property": "vacancy", "of": {"defect": "Lu vacancy", "charge": 0}, "method": {"name": "r²SCAN+rVV10 supercell, relaxed in a fixed cell", "program": "dft", "known_error": "In 25 pure metals the vacancy's energy was 0.3 eV from the measured one on average and up to 1.1 eV off, and five vacancies other than O's in compounds with a gap were 0.2 to 1.1 eV too low; no alloy or metallic compound was checked, and of magnetic compounds only two oxides, whose O vacancies were 0.3 and 0.9 eV too high."}, "notes": ["It is in a ferromagnetic supercell of 100 atoms that repeats every 13.6 Å.", "In the compound the chemical potential of Lu is at most its element's, and wherever it is lower, the vacancy costs less by as much.", "Only the neutral defect was calculated, though in a crystal with a gap a charged one may cost less.", "The remaining notes are on the crystal's structure and ground state.", "r²SCAN+rVV10 can choose the wrong magnetic order, or give one to a crystal that really has none."], "caution": "The crystal's structure or ground state is in some doubt; see the notes after the results.", "values": {"formation_energy_with_its_atom_put_in_its_element_eV": 8.07, "the_same_with_no_atom_moved_eV": 9.58, "element_as": "hcp Lu (space group P6_3/mmc, ferromagnetic in r²SCAN+rVV10, unlike the real metal; the moments lower that metal by about 25 meV per Lu atom)", "change_of_net_moment_muB": -3.0}, "structure": {"cell": {"a": 9.215, "c": 25.175}, "sites": [["Lu", "3a", 0, 0, 0], ["Nb", "18f", 0.0421, 0.202, 0.5479], ["Cl", "18f", 0.0338, 0.2452, 0.9411], ["Cl", "18f", 0.0484, 0.2341, 0.3892], ["Cl", "18f", 0.0533, 0.2462, 0.1674]], "relaxed_in": "r²SCAN+rVV10", "starting_structure": "a calculated one from the Materials Project"}, "ground_state": {"method": "r²SCAN+rVV10", "program": "dft", "energy_above_hull_meV_per_atom": 0, "magnetic_order": "ferromagnetic", "kind_of_order_is_decided_in_this_method": false}, "notes_on_the_results": {"notes": ["Relaxing moves the nearest atoms: 6 Cl by 0.13 Å outwards.", "The crystal's gap in r²SCAN+rVV10 is 0.23 eV, and the vacancy leaves no level deep in it, and no free electrons or holes.", "A learned potential (PET-OMat) gave DFT its first guess, and found no other low minimum by pushing the atoms around this vacancy. Three further starting structures for DFT had a new bond between two of the vacancy's anions, or one anion moved into the empty site. Those gave no clearly lower form.", "The remaining notes are on the crystal's structure and ground state.", "In r²SCAN+rVV10, a gap as narrow as this crystal's is often half the real one, or less."]}, "run_times": {"this_property": ["The learned potential PET-OMat, relaxations of a supercell with a vacancy (99 atoms, 1 defect position): 53 s on 16 vCPUs (AMD EPYC).", "r²SCAN+rVV10 relaxation in a fixed cell, 5 runs (4 k-points, spin-polarised): from 66 s (99 atoms, 5 steps) to 22 min (99 atoms, 23 steps) on 16 vCPUs (Intel Xeon), summing to 35 min.", "r²SCAN+rVV10 single point, 4 runs (spin-polarised): from 10 s (25 atoms, 16 k-points) to 2.1 min (99 atoms, 3×3×3 k-mesh) on 16 vCPUs (Intel Xeon), summing to 3.5 min.", "Together these used 11 vCPU-hours.", "Its runs, timed or not, include those on the perfect crystal, but not any shared ones behind its element's energy."]}}